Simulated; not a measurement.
{"title": "The residual resistivity of ZrSi2 (C49) with Cl on sites of Si, 5.9 for each 100 of all its sites, which is 9% of its Si sites", "composition, at.%": {"Zr": 33.3, "Si": 60.8, "Cl": 5.9}, "the perfect crystal": "ZrSi2 (C49), Cmcm (63)", "series": ["The residual resistivity of ZrSi2 (C49) with Cl on sites of Si", "The residual resistivity of ZrSi2 (C49) with defects, about 6 for each 100 of all the crystal's sites", "The residual resistivity of silicides with Cl on sites of Si, about 6 for each 100 of all the crystal's sites"], "method": "The Kubo–Greenwood formula, summed by our own script on the levels and velocities of plane-wave PAW DFT in VASP 6.6.1, in r²SCAN, PBEsol and LDA, all on structures that PBEsol relaxed at 400 eV on 2×2×2 k-points. Each method has one self-consistent run on each cell, on 8 other inequivalent k-points, at 400 eV, with a Gaussian smearing of 0.1 eV and the PBE PAW datasets Si, Cl and Zr_sv. The runs have no spin, and no moments were tried. A periodic cell conducts perfectly by itself, so each one's conductivity, as a mean over directions, was summed with an added scattering rate η of 0.1 to 0.5 eV (a Lorentzian's half width), and fitted to 1/(ρ + aη) + cη. The result is the cells' mean ρ, and the extrapolation is our own. The atoms are at rest, so it leaves out phonons, as well as grain boundaries, surfaces, spin–orbit coupling and localisation beyond the cell.", "structures found by": "Three supercells of different shapes each had 68 Zr and 136 Si sites. In each, 12 random Si atoms were replaced by Cl. Each cell was shaken and relaxed on the learned potential PET-MAD, and PBEsol then relaxed its atoms and its cell. The disorder is frozen in, and wasn't annealed. We didn't calculate whether the crystal would hold so much, or would hold it in this form, so a real film may instead have other defects, clusters or a second phase.", "our tests": "We compared about 680 of our results with about 3 defects for each 100 sites, in PBEsol, with the dilute limit by another method and program, which they needn't match exactly. In hosts with ample carriers, about 530 defects with no spin gave a median of 0.99 times that limit, with four fifths between 0.78 and 1.22 times, and all between 0.3 and 2.5. Another 70 weak scatterers, whose limit is under 5 µΩ·cm, gave 0.8 to 2.3 times, and 34 that were run with spin 0.2 to 1.9. In semimetals and other hosts with few carriers, 46 gave 0.1 to 3.3 times. That leaves out the cases that we call unresolved and ten whose guests lay in another place, and no larger amount was compared. The functionals share these errors, so their spread is no bound on them.", "lab check": "This method narrowly passed its lab check on crystals. r²SCAN (or PBEsol, for three with moments) was off by a factor of 1.32 on average, where our limit for passing is 1.35, against the measured residual resistivities of 21 crystals with 2 to 26% of vacancies or solutes. It gave 0.6 to 1.3 times the measured value, but 3.5 times for one nitride whose perfect crystal is unstable. It put in the right order all ten pairs that differ only in amount, and whose measured values differ by over 20%. None had interstitials or exchanged atoms, and none was of NiAl, TiN, Ru, Mo, Rh or Ir.", "results": {"r²SCAN": {"the residual resistivity, in µΩ·cm": 149, "the same from each cell alone, µΩ·cm": [155, 145, 147], "the same from η of 0.2 to 0.6 eV, µΩ·cm": 154, "the same for the perfect crystal, which should give zero, µΩ·cm": 5.4, "states at the Fermi level, per eV and atom": 0.3, "the perfect crystal's states there": 0.2}, "PBEsol": {"the residual resistivity, in µΩ·cm": 141, "the same from each cell alone, µΩ·cm": [148, 140, 135], "the same from η of 0.2 to 0.6 eV, µΩ·cm": 146, "the same for the perfect crystal, which should give zero, µΩ·cm": 6.1, "states at the Fermi level, per eV and atom": 0.33, "the perfect crystal's states there": 0.23}, "LDA": {"the residual resistivity, in µΩ·cm": 141, "the same from each cell alone, µΩ·cm": [148, 141, 135], "the same from η of 0.2 to 0.6 eV, µΩ·cm": 147, "the same for the perfect crystal, which should give zero, µΩ·cm": 6.2, "states at the Fermi level, per eV and atom": 0.33, "the perfect crystal's states there": 0.23}}, "the methods' range, as % of their mean": 6, "the resistivity over the number of defects for each 100 of all the sites, µΩ·cm": {"r²SCAN": 25, "PBEsol": 24, "LDA": 24}, "each element's rough share of the states at the Fermi level within the atoms' spheres, in r²SCAN, %": {"Zr": 66, "Si": 29, "Cl": 5}, "the relaxed cells, in PBEsol": {"density, g/cm³": 4.93, "the perfect crystal's density, g/cm³": 5.0, "swelling over the perfect crystal with as many sites, % by volume (unsure by 0.5 points or more)": 2.3, "the largest principal strain of any cell against the perfect crystal, at equal volumes, % (unsure by up to 2 points)": 0.5, "rms move of the atoms from their sites, Å": 0.13, "shortest and typical distance from an atom of the first element to the nearest of the second, Å": {"Cl–Cl": [2.84, 3.96], "Cl–Zr": [2.49, 2.64], "Cl–Si": [2.48, 2.79], "Zr–Zr": [3.49, 3.58], "Zr–Si": [2.61, 2.69], "Si–Si": [2.36, 2.43]}}, "the first cell": {"vectors, Å": [[-0.016, -14.748, -0.011], [3.681, -0.007, -14.731], [14.759, 0.019, 3.691]], "atoms, Å": [["Si", 5.55, -14.0, -11.97], ["Si", 5.52, -0.82, -13.8], ["Si", 5.67, -11.09, -13.63], ["Si", 5.5, -3.68, -11.96], ["Si", 3.71, -6.58, -4.6], ["Si", 3.7, -8.05, -6.5], ["Si", 3.55, -3.65, -6.53], ["Si", 3.55, -11.05, -4.76], ["Si", 3.69, -6.61, -0.92], ["Si", 3.7, -8.14, -2.78], ["Si", 3.51, -3.68, -2.65], ["Si", 3.51, -11.09, -0.81], ["Si", 7.35, -6.58, -11.95], ["Si", 7.35, -8.16, -13.8], ["Si", 7.32, -3.69, -13.8], ["Si", 7.4, -11.08, -11.93], ["Si", 5.52, -13.98, -8.28], ["Si", 5.53, -0.82, -10.11], ["Si", 5.55, -11.13, -10.12], ["Si", 5.52, -3.64, -8.24], ["Si", 5.51, -13.97, -4.6], ["Si", 5.52, -0.81, -6.41], ["Si", 5.55, -11.1, -6.42], ["Si", 5.52, -13.99, -0.94], ["Si", 5.52, -0.79, -2.77], ["Si", 5.47, -3.68, -0.95], ["Si", 9.2, -14.01, -11.98], ["Si", 5.52, -0.81, 0.93], ["Si", 5.51, -11.08, 0.88], ["Si", 9.18, -3.71, -11.91], ["Si", 7.37, -6.58, -8.27], ["Si", 7.33, -8.15, -10.12], ["Si", 7.33, -3.68, -10.1], ["Si", 7.36, -11.08, -8.29], ["Si", 7.4, -6.63, -4.62], ["Si", 7.37, -8.17, -6.47], ["Si", 7.51, -3.66, -6.55], ["Si", 7.51, -11.08, -4.74], ["Si", 7.37, -6.61, -0.92], ["Si", 7.35, -8.17, -2.77], ["Si", 7.37, -3.69, -2.78], ["Si", 7.5, -11.09, -0.81], ["Si", 11.05, -6.61, -11.97], ["Si", 7.36, -8.15, 0.91], ["Si", 7.04, -3.65, 0.94], ["Si", 11.0, -11.09, -12.02], ["Si", 9.19, -13.96, -8.3], ["Si", 9.22, -0.81, -10.12], ["Si", 9.21, -11.09, -10.14], ["Si", 9.23, -3.66, -8.28], ["Si", 9.21, -13.94, -4.61], ["Si", 9.23, -0.77, -6.44], ["Si", 9.22, -11.08, -6.49], ["Si", 9.22, -3.63, -4.61], ["Si", 9.24, -13.95, -0.92], ["Si", 9.22, -0.74, -2.75], ["Si", 9.16, -11.07, -2.78], ["Si", 12.9, -13.95, -11.99], ["Si", 9.22, -0.76, 0.93], ["Si", 9.22, -11.1, 0.92], ["Si", 11.12, -6.69, -8.26], ["Si", 11.06, -8.18, -10.16], ["Si", 10.94, -3.67, -10.01], ["Si", 11.07, -11.12, -8.34], ["Si", 11.11, -8.34, -6.51], ["Si", 11.08, -3.57, -6.46], ["Si", 11.06, -11.07, -4.6], ["Si", 11.03, -6.65, -0.95], ["Si", 11.04, -8.28, -2.75], ["Si", 11.2, -3.71, -2.91], ["Si", 11.05, -11.03, -0.95], ["Si", 14.71, -6.66, -11.94], ["Si", 11.03, -8.16, 0.91], ["Si", 11.33, -3.78, 0.95], ["Si", 11.08, -11.07, 2.75], ["Si", 12.9, -13.93, -8.33], ["Si", 12.93, -0.78, -10.15], ["Si", 12.72, -11.11, -10.3], ["Si", 12.91, -3.56, -8.3], ["Si", 12.92, -13.81, -4.66], ["Si", 12.92, -0.68, -6.41], ["Si", 12.76, -11.09, -6.36], ["Si", 12.97, -3.6, -4.6], ["Si", 12.95, -13.05, -0.91], ["Si", 12.9, -10.98, -2.78], ["Si", 12.93, -3.82, -0.92], ["Si", 12.98, -13.9, 2.8], ["Si", 12.77, -10.97, 0.8], ["Si", 12.94, -3.7, 2.79], ["Si", 14.74, -8.26, -10.18], ["Si", 14.88, -3.57, -10.02], ["Si", 14.72, -6.51, -4.6], ["Si", 14.76, -3.55, -6.42], ["Si", 14.73, -11.07, -4.63], ["Si", 14.76, -6.58, -0.91], ["Si", 14.76, -8.09, -2.81], ["Si", 14.75, -3.67, -2.76], ["Si", 14.74, -10.96, -0.9], ["Si", 14.75, -6.57, 2.77], ["Si", 14.77, -8.14, 0.92], ["Si", 14.76, -3.71, 0.95], ["Si", 16.61, -13.95, -8.27], ["Si", 16.62, -0.7, -10.14], ["Si", 16.63, -11.11, -10.17], ["Si", 16.62, -3.58, -8.26], ["Si", 16.59, -13.91, -4.6], ["Si", 16.59, -0.75, -6.41], ["Si", 16.74, -11.17, -6.29], ["Si", 16.57, -3.6, -4.59], ["Si", 1.79, -13.93, -4.59], ["Si", 1.78, -0.75, -6.42], ["Si", 1.81, -11.07, -6.48], ["Si", 1.84, -3.7, -4.59], ["Si", 1.83, -13.97, -0.91], ["Si", 1.76, -0.74, -2.75], ["Si", 1.99, -11.0, -2.88], ["Si", 1.8, -3.69, -0.89], ["Si", 3.63, -6.46, -11.99], ["Si", 3.68, -8.08, -13.78], ["Si", 3.68, -3.68, -13.78], ["Si", 3.71, -11.16, -11.98], ["Si", 3.69, -6.35, -8.24], ["Si", 3.68, -3.63, -10.1], ["Si", 3.69, -11.14, -8.23], ["Cl", 5.57, -3.74, -4.54], ["Cl", 5.52, -11.02, -2.78], ["Cl", 9.16, -3.76, -0.96], ["Cl", 12.93, -3.77, -11.98], ["Cl", 11.11, -6.16, -4.67], ["Cl", 12.72, -0.92, -2.46], ["Cl", 12.67, -0.91, 0.59], ["Cl", 14.72, -6.21, -8.18], ["Cl", 14.81, -11.15, -8.42], ["Cl", 14.85, -8.63, -6.66], ["Cl", 14.75, -10.98, 2.86], ["Cl", 3.6, -8.55, -10.1], ["Zr", 5.5, -5.82, -13.81], ["Zr", 5.48, -8.96, -11.94], ["Zr", 3.67, -13.25, -6.44], ["Zr", 3.57, -1.52, -4.58], ["Zr", 3.64, -13.19, -2.76], ["Zr", 3.65, -1.54, -0.92], ["Zr", 7.38, -13.25, -13.8], ["Zr", 7.36, -1.57, -11.96], ["Zr", 5.52, -5.77, -10.11], ["Zr", 5.5, -8.99, -8.28], ["Zr", 5.56, -5.76, -6.44], ["Zr", 5.53, -8.95, -4.67], ["Zr", 5.52, -5.82, -2.73], ["Zr", 5.51, -8.96, -0.91], ["Zr", 5.49, -5.84, 0.92], ["Zr", 9.18, -8.94, -11.98], ["Zr", 7.37, -13.24, -10.12], ["Zr", 7.37, -1.52, -8.28], ["Zr", 7.36, -13.24, -6.45], ["Zr", 7.44, -1.51, -4.61], ["Zr", 7.41, -13.21, -2.76], ["Zr", 7.34, -1.54, -0.91], ["Zr", 7.36, -13.24, 0.91], ["Zr", 11.02, -1.57, -11.96], ["Zr", 9.22, -5.84, -10.09], ["Zr", 9.22, -8.96, -8.33], ["Zr", 9.27, -5.78, -6.45], ["Zr", 9.21, -8.97, -4.63], ["Zr", 9.25, -5.83, -2.82], ["Zr", 9.19, -8.94, -0.93], ["Zr", 9.2, -5.81, 0.93], ["Zr", 12.89, -8.96, -12.01], ["Zr", 11.02, -13.26, -10.16], ["Zr", 11.08, -1.48, -8.26], ["Zr", 11.04, -13.22, -6.48], ["Zr", 11.09, -1.5, -4.56], ["Zr", 11.05, -13.15, -2.77], ["Zr", 10.93, -1.83, -0.92], ["Zr", 11.08, -13.2, 0.93], ["Zr", 11.18, -1.53, 2.73], ["Zr", 12.91, -5.75, -10.08], ["Zr", 12.84, -9.08, -8.37], ["Zr", 12.89, -5.65, -6.45], ["Zr", 12.94, -8.93, -4.63], ["Zr", 12.9, -5.83, -2.77], ["Zr", 12.9, -8.86, -0.94], ["Zr", 12.92, -5.91, 0.95], ["Zr", 12.88, -8.92, 2.74], ["Zr", 14.75, -13.2, -10.18], ["Zr", 14.77, -1.45, -8.27], ["Zr", 14.75, -13.18, -6.46], ["Zr", 14.73, -1.47, -4.57], ["Zr", 14.77, -13.11, -2.78], ["Zr", 14.75, -1.64, -0.89], ["Zr", 14.81, -13.02, 0.95], ["Zr", 14.75, -1.54, 2.8], ["Zr", 16.55, -5.78, -10.11], ["Zr", 16.73, -9.09, -8.36], ["Zr", 16.57, -5.65, -6.41], ["Zr", 16.59, -8.99, -4.59], ["Zr", 1.81, -5.8, -6.44], ["Zr", 1.85, -8.87, -4.67], ["Zr", 1.83, -5.85, -2.75], ["Zr", 1.87, -8.92, -0.91], ["Zr", 3.72, -13.24, -13.75], ["Zr", 3.69, -1.53, -11.96], ["Zr", 3.71, -13.27, -10.13], ["Zr", 3.66, -1.5, -8.27]]}, "run_times": ["relaxations with the learned potential PET-MAD, and not DFT, 4 runs (204 atoms): 17 to 47 s each on 4 vCPUs (AMD EPYC, Intel Xeon).", "PBEsol relaxation, in VASP, 4 runs (204 atoms): 2,466 to 4,781 s each on 32 vCPUs (AMD EPYC).", "r²SCAN single point with optical matrix elements, in VASP, 6 runs (204 atoms): 1,566 to 6,723 s each on 32 vCPUs (AMD EPYC, Intel Xeon).", "PBEsol single point with optical matrix elements, in VASP, 6 runs (204 atoms): 1,010 to 2,634 s each on 32 vCPUs (AMD EPYC, Intel Xeon).", "LDA single point with optical matrix elements, in VASP, 6 runs (204 atoms): 1,492 to 2,559 s each on 32 vCPUs (AMD EPYC, Intel Xeon)."]}